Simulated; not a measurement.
{"formula": "Si6O7Cl10", "space_group": "P2_1/m", "property": "band gap", "method": {"name": "HSE06, without phonons or spin–orbit coupling, but for the values that name the coupling", "program": "dft", "known_error": "In our tests on crystals of molecules or rare-gas atoms, HSE06's gap was 2 to 4.6 eV narrower than our G₀W₀'s and 3.8 narrower than one measured band gap, though 0.3 above one edge of absorption."}, "notes": ["Coordinates of k are in the reciprocal axes of the conventional cell."], "values": {"band_gap_eV": 7.07, "gap_type": "indirect", "valence_top_at": "zone-boundary point k = (0, 0, 0.5)", "conduction_bottom_at": "Γ", "least_direct_gap_eV": 7.18, "least_direct_gap_at": "Γ", "band_gap_with_spin_orbit_eV": 7.07}, "structure": {"cell": {"a": 5.895, "b": 20.518, "c": 8.081, "beta": 99.09}, "sites": [["Si", "2e", 0.1261, 0.25, 0.2293], ["Si", "2e", 0.2759, 0.25, 0.8657], ["Si", "4f", 0.3684, 0.1187, 0.3097], ["Si", "4f", 0.5039, 0.1168, 0.9405], ["O", "2e", 0.1805, 0.25, 0.0413], ["O", "4f", 0.232, 0.186, 0.3271], ["O", "4f", 0.4309, 0.1859, 0.8535], ["O", "4f", 0.4385, 0.1147, 0.1257], ["Cl", "2e", 0.0085, 0.25, 0.6765], ["Cl", "2e", 0.7799, 0.25, 0.2213], ["Cl", "4f", 0.1659, 0.0426, 0.3455], ["Cl", "4f", 0.154, 0.6043, 0.0495], ["Cl", "4f", 0.3364, 0.0442, 0.8031], ["Cl", "4f", 0.3463, 0.6172, 0.5158]], "relaxed_in": "r²SCAN+rVV10", "starting_structure": "a measured one from the Crystallography Open Database"}, "ground_state": {"method": "r²SCAN+rVV10", "program": "dft", "energy_above_hull_meV_per_atom": 17, "band_gap_eV": 6.15, "magnetic_order": "none"}, "notes_on_the_results": {"notes": ["Spin–orbit coupling doesn't change the gap in r²SCAN on this structure, and so is taken not to change HSE06's.", "The remaining notes are on the crystal's structure and ground state.", "Its volume ends 6% smaller than in the measured structure from which it began. The calculation leaves out thermal and zero-point expansion."]}, "run_times": {"this_property": ["HSE06 single point with band energies (46 atoms, 6 k-points, bands at 6 k-points): 65 s on 32 vCPUs (Intel Xeon).", "r²SCAN single point, 2 runs (46 atoms): 17 s (12 k-points) and 28 s (42 k-points) on 16 vCPUs (Intel Xeon).", "r²SCAN single point with band energies, 2 runs (46 atoms, 12 k-points): 33 s (bands at 10 k-points) and 38 s (bands at 41 k-points) on 16 vCPUs (Intel Xeon).", "r²SCAN+SOC single point with band energies (46 atoms, 12 k-points, with a search for the band edges over many further k-points): 89 s on 16 vCPUs (Intel Xeon).", "Together these used 89 vCPU-minutes.", "Of these, the runs added for a study of the band edges with spin–orbit coupling (methods run: r²SCAN, r²SCAN+SOC) used 55 vCPU-minutes.", "A calculation may also rest on runs that weren't added for it."]}}